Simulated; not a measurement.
{"formula": "CsBiO2", "space_group": "C2/c", "property": "phonon spectrum", "method": {"name": "harmonic phonons by finite displacements in r²SCAN", "program": "The DFT code for the forces and phonopy 4.13 for the interpolation, with our own scripts for the force constants and sums", "known_error": "In our tests of r²SCAN on insulators without moments, the highest optical frequency at Γ, without any longitudinal shift, was typically 1.3% from the measured one (91 crystals) and the entropy at 298 K 1.2% (62), with nine in ten within about 6 and 4%, but one soft polar mode was 30% too low."}, "notes": ["The force constants are from frozen waves at 6 distinct wavevectors, on a superlattice that is at least 11 Å across.", "The LO–TO splitting is from Born charges and ε∞ found by perturbation theory with r²SCAN.", "The optical frequencies at Γ are without the shift of the longitudinal modes.", "The sums over the modes are given whether or not the crystal survives to each temperature, and leave out anharmonicity and thermal expansion.", "An instability between the calculated wavevectors could be missed, as could a weak one to a uniform strain.", "The Debye temperature is that of a Debye spectrum with the same mean frequency, and can lie far from the usual one, which rests on the sound waves.", "The dispersion's lines are in the reciprocal axes of the conventional cell, and run from Γ up to the wave that doubles the primitive cell. A point with * is interpolated, which is least sure for the lowest branches, and can make a real mode imaginary. At ζ = 0 the longitudinal modes have their shift for that direction.", "Wavevectors q are in the reciprocal axes of the conventional cell. After ≡ comes the shortest equivalent one.", "The vibrations are calculated without spin–orbit coupling, which can shift them with such heavy atoms."], "values": {"has_imaginary_modes": false, "highest_frequency_cm-1": 596, "optical_frequencies_at_gamma_cm-1": [48, 60, 63, 68, 70, 80, 81, 124, 126, 133, 145, 195, 221, 272, 336, 359, 381, 469, 495, 541, 567], "highest_longitudinal_frequency_at_gamma_cm-1": 595, "frequencies_at_zone_boundary_cm-1": {"q = (1, 0, 0) ≡ (0, 1, 0)": [23, 37, 46, 47, 48, 58, 58, 71, 71, 93, 130, 135, 136, 150, 211, 224, 289, 338, 368, 386, 472, 500, 552, 596], "q = (1/2, 1/2, 0)": [25, 34, 40, 49, 50, 63, 65, 71, 82, 86, 126, 135, 137, 152, 200, 245, 282, 344, 352, 380, 492, 500, 545, 584], "q = (1/2, 1/2, 1/2)": [30, 41, 46, 49, 52, 57, 68, 71, 77, 87, 121, 123, 154, 162, 242, 242, 317, 335, 379, 380, 511, 517, 548, 572], "q = (0, 0, 1/2)": [33, 33, 46, 46, 55, 55, 71, 71, 80, 80, 121, 121, 151, 151, 239, 239, 317, 317, 402, 402, 507, 507, 551, 551], "q = (1, 0, 1/2)": [41, 41, 48, 48, 54, 54, 67, 67, 80, 80, 126, 126, 158, 158, 258, 258, 307, 307, 388, 388, 515, 515, 564, 564]}, "dispersion_cm-1": {"(ζ, 0, 0)": {"ζ = 0": [0, 0, 0, 48, 60, 64, 68, 70, 80, 96, 124, 127, 133, 145, 195, 254, 272, 336, 359, 381, 495, 520, 541, 567], "ζ = 1/4*": [10, 16, 33, 48, 59, 62, 67, 67, 82, 92, 124, 130, 135, 148, 195, 255, 272, 339, 355, 380, 496, 514, 543, 570], "ζ = 1/2*": [25, 28, 45, 47, 57, 58, 67, 71, 81, 85, 126, 135, 136, 152, 198, 252, 276, 343, 352, 380, 499, 499, 548, 579], "ζ = 3/4*": [35, 35, 38, 48, 51, 54, 65, 73, 75, 88, 128, 136, 137, 152, 205, 237, 284, 339, 362, 382, 482, 500, 551, 590], "ζ = 1": [23, 37, 46, 47, 48, 58, 58, 71, 71, 93, 130, 135, 136, 150, 211, 224, 289, 338, 368, 386, 472, 500, 552, 596]}, "(0, ζ, 0)": {"ζ = 0": [0, 0, 0, 48, 60, 63, 70, 80, 81, 84, 124, 126, 133, 145, 195, 221, 289, 336, 364, 381, 469, 495, 541, 595], "ζ = 1/4*": [10, 14, 16, 49, 56, 62, 68, 76, 83, 86, 125, 127, 134, 146, 197, 222, 289, 336, 364, 382, 470, 496, 542, 595], "ζ = 1/2*": [18, 27, 30, 49, 50, 59, 64, 74, 80, 90, 127, 130, 135, 148, 203, 223, 289, 337, 366, 383, 470, 498, 546, 595], "ζ = 3/4*": [22, 36, 42, 46, 47, 58, 60, 72, 74, 92, 129, 133, 136, 150, 209, 223, 289, 337, 367, 385, 472, 500, 550, 595], "ζ = 1": [23, 37, 46, 47, 48, 58, 58, 71, 71, 93, 130, 135, 136, 150, 211, 224, 289, 338, 368, 386, 472, 500, 552, 596]}, "(0, 0, ζ)": {"ζ = 0": [0, 0, 0, 48, 60, 63, 68, 70, 80, 82, 124, 133, 135, 145, 195, 272, 336, 359, 381, 430, 480, 495, 541, 567], "ζ = 1/8*": [6, 17, 26, 50, 56, 59, 70, 71, 80, 81, 121, 134, 136, 144, 201, 267, 327, 365, 367, 433, 485, 497, 540, 568], "ζ = 1/4*": [18, 30, 48, 50, 53, 53, 70, 72, 79, 79, 114, 138, 138, 146, 214, 256, 316, 344, 373, 433, 495, 502, 539, 569], "ζ = 3/8*": [27, 37, 46, 46, 54, 56, 72, 72, 78, 80, 113, 130, 144, 152, 228, 246, 312, 327, 384, 421, 504, 506, 541, 562], "ζ = 1/2": [33, 33, 46, 46, 55, 55, 71, 71, 80, 80, 121, 121, 151, 151, 239, 239, 317, 317, 402, 402, 507, 507, 551, 551]}}, "density_of_states": {"bin_width_cm-1": 40, "percent_of_modes": [8, 29, 7, 14, 1, 4, 5, 4, 4, 7, 0, 0, 8, 5, 4]}, "mean_frequency_cm-1": 213, "mean_frequency_by_element_cm-1": {"Cs": 64, "Bi": 105, "O": 342}, "debye_temperature_of_the_mean_frequency_K": 409, "widest_gap_cm-1": 33, "branch_groups": [{"branches": 10, "range_cm-1": [0, 97], "kinetic_energy_percent": {"Cs": 59, "Bi": 36}}, {"branches": 4, "range_cm-1": [112, 164], "kinetic_energy_percent": {"O": 52, "Bi": 45}}, {"branches": 6, "range_cm-1": [195, 436], "kinetic_energy_percent": {"O": 95}}, {"branches": 4, "range_cm-1": [469, 596], "kinetic_energy_percent": {"O": 94}}], "zero_point_energy_meV_per_atom": 39.6, "vibrational_free_energy_meV_per_atom": {"50 K": 38, "100 K": 32, "200 K": 9, "298 K": -24, "600 K": -165, "1000 K": -411}, "vibrational_entropy_J_per_K_mol_atoms": {"50 K": 7.7, "100 K": 16.1, "200 K": 27.9, "298 K": 36.2, "600 K": 52.5, "1000 K": 64.9}, "isochoric_heat_capacity_J_per_K_mol_atoms": {"50 K": 9.7, "100 K": 14.5, "200 K": 19.6, "298 K": 22.0, "600 K": 24.1, "1000 K": 24.6}, "isochoric_specific_heat_at_298_K_J_per_g_K": 0.235, "mean_on_site_force_constant_N_per_m": {"Cs": 36, "Bi": 277, "O": 133}, "rms_displacement_along_one_axis_at_298_K_Å": {"Cs": 0.156, "Bi": 0.141, "O": 0.159}, "rms_displacement_along_one_axis_at_0_K_Å": {"Cs": 0.048, "Bi": 0.038, "O": 0.068}, "rms_displacement_by_axis_at_298_K_Å": {"Cs": {"a": 0.153, "b": 0.182, "c": 0.144}, "Bi": {"a": 0.131, "b": 0.172, "c": 0.105}, "O": {"a": 0.137, "b": 0.211, "c": 0.115}}}, "structure": {"cell": {"a": 8.308, "b": 9.403, "c": 5.976, "beta": 122.69}, "sites": [["Cs", "4e", 0, 0.1417, 0.25], ["Bi", "4e", 0, 0.5869, 0.25], ["O", "8f", 0.1752, 0.4469, 0.208]], "relaxed_in": "r²SCAN", "starting_structure": "a calculated one from the Materials Project"}, "ground_state": {"method": "r²SCAN", "program": "dft", "energy_above_hull_meV_per_atom": 0, "magnetic_order": "none"}, "notes_on_the_results": {"notes": ["The zone's boundary is listed only where a wave doubles the cell. The softest mode there has 66% of its kinetic energy on Bi and 25% on Cs.", "The remaining notes are on the crystal's structure and ground state.", "Without spin–orbit coupling, a wide gap in r²SCAN of an oxide of Bi is typically within about 10% of the measured edge of absorption."]}, "run_times": {"this_property": ["r²SCAN single point, 58 runs: from 15 s (8 atoms, 96 k-points) to 43 s (16 atoms, 48 k-points) on 4 vCPUs (AMD EPYC), summing to 29 min.", "r²SCAN DFPT permittivity and Born charges with their ground state (8 atoms, 80 k-points, further k-points of its own for the field's response): 13 s on 16 vCPUs (Intel Xeon).", "phonopy, phonon spectrum and thermal properties from given force constants (8 atoms): 3 s on 4 vCPUs (AMD EPYC).", "phonopy, phonon density of states from given force constants (8 atoms): 2 s on 4 vCPUs (AMD EPYC).", "phonopy, phonon dispersion from given force constants (8 atoms): 2 s on 4 vCPUs (AMD EPYC).", "Together these used 2.0 vCPU-hours."]}}